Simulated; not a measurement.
{"formula": "Ag3(PF6)Br2", "space_group": "C2/m", "property": "relaxed structure and formation energy", "method": {"name": "r²SCAN", "program": "dft", "known_error": "On oxides and halides in our tests, it missed measured formation enthalpies by 0.07 eV per atom and volumes by 1% on average. Its competing phases and elements may have used any of our builds. Put on one zero, their energies agreed within 0.13 meV per atom in nine of ten, but about one magnetic run in fifty ended in another state."}, "notes": ["A learned potential took the relaxation's first steps, and DFT finished it. No distortion of lower symmetry was looked for, except any that an order of spins or orbitals brings, so the crystal may be unstable against one.", "The hull is built from a list of measured and predicted phases of these elements, in the same method. Most of those were relaxed by a learned potential and then loosely by DFT, which in a few left the potential's cell as it was.", "In our tests the cohesive energies of 22 transition metals missed by 0.4 eV per atom on average, and a compound carries its elements' errors in proportion.", "A label such as Ag1 counts that element's sites, in the structure's order.", "Our list of phases has no other structure of this formula, so none was compared.", "r²SCAN puts Cu's and Ag's filled d levels too high, so such a compound's gap is typically 1 to 2 eV too narrow, and can close."], "values": {"formation_energy_eV_per_atom": -1.792, "energy_above_hull_meV_per_atom": 0, "cohesive_energy_eV_per_atom": 3.45, "band_gap_eV": 2.27, "gap_is_direct": false, "least_direct_gap_eV": 2.29, "density_g_per_cm3": 4.98, "volume_Å3_per_atom": 17.45, "magnetic_order": "none", "dimensions_of_bonding": 3, "is_polar": false, "nearest_neighbours_Å": {"P–F": 1.61, "Ag–Br": 2.58}, "neighbours": {"Ag1": "2 Br at 2.58 Å and 4 F at 2.76 Å", "Ag2": "4 Br (2 at 2.60 and 2 at 3.37 Å) and 4 F (2 at 2.85 and 2 at 2.88 Å)", "P": "6 F (2 at 1.61 and 4 at 1.62 Å)", "Br": "5 Ag (1 at 2.58, 2 at 2.60 and 2 at 3.37 Å)", "F1": "1 P at 1.61 Å and 2 Ag at 2.88 Å", "F2": "1 P at 1.62 Å and 2 Ag at 2.76 and 2.85 Å"}, "shortest_distances_of_other_pairs_Å": {"Ag–Ag": 3.39}, "lowest_mixture_of_other_formulas": [{"formula": "AgPF6", "space_group": "R-3", "share_of_atoms": 0.667, "formation_energy_eV_per_atom": -2.451, "structure_is_from": "Alexandria"}, {"formula": "AgBr", "space_group": "Fm-3m", "share_of_atoms": 0.333, "formation_energy_eV_per_atom": -0.456, "structure_is_from": "the Materials Project"}], "energy_above_that_mixture_meV_per_atom": -6}, "structure": {"cell": {"a": 13.484, "b": 6.785, "c": 4.58, "beta": 92.04}, "sites": [["Ag", "2a", 0, 0, 0], ["Ag", "4f", 0.25, 0.25, 0.5], ["P", "2d", 0, 0.5, 0.5], ["Br", "4i", 0.1894, 0, 0.1037], ["F", "4i", 0.4087, 0, 0.7182], ["F", "8j", 0.0554, 0.3306, 0.695]], "relaxed_in": "r²SCAN", "before_relaxation": {"source": "a calculated one from the Alexandria database", "space_group": "C2/m", "cell": {"a": 13.913, "b": 6.907, "c": 4.884, "beta": 97.16}, "sites": [["Ag", "2a", 0, 0, 0], ["Ag", "4f", 0.25, 0.25, 0.5], ["P", "2d", 0, 0.5, 0.5], ["Br", "4i", 0.1873, 0, 0.1275], ["F", "4i", 0.4137, 0, 0.7001], ["F", "8j", 0.058, 0.3314, 0.6923]]}}, "notes_on_the_results": {"notes": ["Through its 2 Br and 4 F, Ag1 shares edges with 4 Ag, and corners with 4 Ag (Ag–Br–Ag 114°) and 4 P. Through its 4 Br and 4 F, Ag2 shares faces with 2 Ag, edges with 4 Ag and 2 P, and corners with 6 Ag. Through its 6 F, P shares edges with 4 Ag, and corners with 4 Ag.", "The formation energy is relative to fcc Ag, black P (measured enthalpies usually start from red P or else from white P, which lies higher), solid Br₂ and F₂ molecules.", "No moments survive from a start with parallel spins.", "The band gap is indirect, from the zone-boundary point k = (1, 0, −0.5) to Γ. The least direct gap lies at Γ. Here k is in the reciprocal axes of the conventional cell."]}, "run_times": {"relaxation_and_ground_state": ["The learned potential PET-MAD, first guess at the structure, which DFT may not use (12 atoms): 14 s on 4 vCPUs (AMD EPYC).", "r²SCAN single point (12 atoms, 48 k-points, spin-polarised): 15 s on 4 vCPUs (Intel Xeon).", "r²SCAN relaxation (12 atoms, 48 k-points, 9 steps): 24 s on 4 vCPUs (Intel Xeon).", "r²SCAN relaxation (12 atoms, 192 k-points, 2 steps): 6 s on 16 vCPUs (AMD EPYC).", "r²SCAN single point with band energies (12 atoms, 48 k-points, bands at 93 k-points): 9 s on 16 vCPUs (Intel Xeon).", "r²SCAN single point with band energies (12 atoms, 48 k-points, bands at 21 k-points): 11 s on 4 vCPUs (Intel Xeon).", "Together these used 8.3 vCPU-minutes."]}}